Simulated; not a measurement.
{"formula": "CsGaGeSe3", "space_group": "Cmcm", "property": "Bader charges", "method": {"name": "r²SCAN+rVV10, with Bader's analysis of the density", "program": "our DFT code", "known_error": "In our tests on over 100 crystals, our DFT code's and VASP's mean charges of an element differed by 0.01 e in the median, and by about 0.3 e at most, in perchlorates, where our DFT code's match a calculation with all the electrons."}, "notes": ["A Bader charge is not an oxidation state: in a salt it's usually smaller, and in an alloy it also counts how the atoms share the space.", "Our own script averages the atoms' charges, and gives any maximum of the density on a bond between two like atoms of a non-metal or metalloid to those atoms."], "caution": "The crystal's structure or ground state is in some doubt; see the notes after the results.", "structure": {"cell": {"a": 4.052, "b": 15.94, "c": 10.717}, "sites": [["Cs", "4c", 0, 0.2629, 0.25], ["Ga", "4c", 0, 0.5456, 0.25], ["Ge", "4a", 0, 0, 0], ["Se", "4c", 0, 0.9517, 0.25], ["Se", "8f", 0, 0.3814, 0.5579]], "relaxed_in": "r²SCAN+rVV10", "starting_structure": "a calculated one from the Open Quantum Materials Database"}, "values": {"mean_charges_e": {"Cs": 0.8, "Ga": 1.02, "Ge": 0.76, "Se": -0.86}, "mean_basin_volumes_Å3": {"Cs": 37.5, "Ga": 14.2, "Ge": 17.6, "Se": 34.6}}, "ground_state": {"method": "r²SCAN+rVV10", "program": "our DFT code", "energy_above_hull_meV_per_atom": 83, "magnetic_order": "none"}, "notes_on_the_results": {"notes": ["The remaining notes are on the crystal's structure and ground state.", "At its size, the gap in r²SCAN+rVV10 is typically 20 to 40% too narrow, by our tests, and can be under half the real one."]}, "run_times": {"this_property": ["Our DFT code, r²SCAN+rVV10 single point with Bader charges (12 atoms, 120 k-points): 81 s on 4 vCPUs (Intel Xeon)."]}}